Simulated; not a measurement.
{"formula": "Ti6Pb2O", "space_group": "P-3m1", "property": "electron–phonon coupling and superconductivity", "method": {"name": "An attempt at harmonic phonons and their coupling to the electrons by linear response in r²SCAN, without spin–orbit coupling, and then at the isotropic Eliashberg equations, with an assumed μ* of 0.13, the conventional value (arXiv:cond-mat/9604124), which we take at the phonons' root mean square energy", "program": "dft", "known_error": "In our tests on 39 superconductors it gave 0.3 to 5.5 times the measured transition temperature, and typically 1.3 times, on 20 its λ was typically 1.5 times the value inferred from experiment, and a few metals that hardly superconduct, or don't, got transitions of up to 12 K."}, "notes": ["Spin fluctuations are left out, and if they are strong here they would lower the transition, or remove it. Spin–orbit coupling is left out, which may matter with Pb."], "caution": "Some of these results are doubtful; see the notes after them.", "values": {"electron_phonon_coupling_lambda": null, "superconducting_temperature_K": null}, "structure": {"cell": {"a": 5.992, "c": 4.808}, "sites": [["Ti", "6i", 0.1612, 0.8388, 0.2655], ["Pb", "2d", "1/3", "2/3", 0.7626], ["O", "1a", 0, 0, 0]], "relaxed_in": "r²SCAN", "starting_structure": "a calculated one from the Open Quantum Materials Database"}, "ground_state": {"method": "r²SCAN", "program": "dft", "energy_above_hull_meV_per_atom": 0, "magnetic_order": "antiferromagnetic", "kind_of_order_is_decided_in_this_method": false}, "notes_on_the_results": {"notes": ["No value is given. The ground state has moments, which a run in PBEsol didn't keep, and this calculation is of the crystal without them.", "The run's numbers follow all the same. They may be far off.", "The DFT code relaxed the crystal again in r²SCAN, where its volume is 0.5% smaller. Linear response gave its harmonic phonons and their coupling to the electrons, on a mesh that stands for a supercell 11 Å wide. The electrons' smearing of 0.4 eV, with which the phonons were calculated, can hide a weak charge-density wave. For the sums over the Fermi surface, the phonons and their coupling were interpolated onto a much denser mesh.", "Coupling: λ = 0.70, with 0.86 states per eV per atom at r²SCAN's Fermi level. The phonons that couple have a logarithmic mean of 17.2 meV and a root mean square of 23.3 meV, so λ⟨ω²⟩ = 378 meV². That product goes inversely as the mass of the atoms that move, so it weighs light atoms most, and compares the strength of scattering only between crystals of like masses. The highest phonon is 59.8 meV.", "Phonons under 19.0 meV give half of λ. By wavevector, the 43% of the zone that couples most strongly gives half. The three lowest of the 27 branches give 21%. By the atoms that move, Ti gives 0.48, Pb gives 0.18 and O gives 0.04.", "Transition: the isotropic Eliashberg equations give 4.7 K with an assumed repulsion of μ* = 0.13 at the phonons' root mean square energy, 6.5 K with 0.10 and 3.3 K with 0.16. McMillan's formula gives 5.3 K, and Allen and Dynes's 5.4 K.", "The anisotropic equations, which let the gap vary over the Fermi surface as it can in a clean crystal, and follow the density of states away from the Fermi level, give 5.0 K. At a quarter of that temperature, the middle 90% of the states at the Fermi level have gaps of 0.66 to 0.96 meV, a spread of 39% of their mean.", "The coupling makes the electrons 1 + λ = 1.70 times as heavy, and with that their heat capacity over the temperature is γ = 30.88 mJ/(mol K²) per formula unit. The bands alone give a plasma energy of E = 2.2 eV and a Fermi speed of v = 0.19 × 10⁶ m/s, in the mean over directions. Without defects, the London penetration depth is then ħc√(1 + λ)/E = 114 nm. Mitrović's fit gives a superconducting gap of Δ = 0.731 meV for the isotropic transition, and so a coherence length of ħv/(πΔ(1 + λ)) = 32.5 nm.", "With an eighth of the points on the mesh for the Fermi surface, λ comes out within 1%, and the transition 0.1 K higher. The full mesh's density of states is within 3% of the converged one. The phonons' own mesh wasn't refined. The phonons were calculated directly at none of the wavevectors that would double the primitive cell, so an instability there could be missed.", "The remaining notes are on the crystal's structure and ground state.", "The magnetic order is undecided, since the lowest states are too close to rank with confidence. DFT often gives a metal weak moments that the real one lacks, so this one's may not be real.", "In its magnetic order, a distortion strains the crystal by up to 0.4% and shifts atoms by up to 0.03 Å, which is averaged out in the structure that is given."]}, "run_times": {"this_property": ["r²SCAN single point, 2 runs (9 atoms): 4 s (80 k-points) and 11 s (750 k-points) on 4 vCPUs.", "r²SCAN relaxation (9 atoms, 384 k-points, 5 steps): 13 s on 4 vCPUs (Intel Xeon 6975P-C).", "r²SCAN DFPT electron–phonon coupling with its ground state, Boltzmann resistivity and Eliashberg equations (9 atoms, 243 k-points, 9-point q-mesh, 4,608-point fine k- and q-mesh): 2.2 h on 60 vCPUs (Intel Xeon).", "Together these used 131 vCPU-hours."]}}